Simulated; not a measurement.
{"formula": "Y3ScSe6", "space_group": "R-3", "property": "Bader charges", "method": {"name": "r²SCAN+rVV10, with Bader's analysis of the density", "program": "our DFT code", "known_error": "In our tests on over 100 crystals, our DFT code's and VASP's mean charges of an element differed by 0.01 e in the median, and by about 0.3 e at most, in perchlorates, where our DFT code's match a calculation with all the electrons."}, "notes": ["A Bader charge is not an oxidation state: in a salt it's usually smaller, and in an alloy it also counts how the atoms share the space.", "Our own script averages the atoms' charges, and gives any maximum of the density on a bond between two like atoms of a non-metal or metalloid to those atoms.", "The remaining notes are on the crystal's structure and ground state.", "The gap in r²SCAN+rVV10 is typically 20 to 30% too narrow, by our tests."], "structure": {"cell": {"a": 11.706, "c": 13.979}, "sites": [["Y", "18f", 0.0534, 0.2726, 0.2001], ["Sc", "3a", 0, 0, 0], ["Sc", "3b", 0, 0, 0.5], ["Se", "18f", 0.0176, 0.2027, 0.396], ["Se", "18f", 0.0323, 0.1931, 0.8826]], "relaxed_in": "r²SCAN+rVV10", "starting_structure": "a calculated one from the Alexandria database"}, "values": {"mean_charges_e": {"Y": 1.98, "Sc": 1.82, "Se": -1.3}, "mean_basin_volumes_Å3": {"Y": 15.8, "Sc": 10.6, "Se": 36.4}}, "ground_state": {"method": "r²SCAN+rVV10", "program": "our DFT code", "energy_above_hull_meV_per_atom": 42, "magnetic_order": "none"}, "run_times": {"this_property": ["Our DFT code, r²SCAN+rVV10 single point with Bader charges (20 atoms, 81 k-points): 17 s on 16 vCPUs (AMD EPYC)."]}}